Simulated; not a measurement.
{"formula": "AgIn4Ga5", "space_group": "C2", "property": "orbital make-up of the electronic states", "method": {"name": "r²SCAN, with Löwdin's projections of the states", "program": "our DFT code", "known_error": "In our tests on 61 crystals, our DFT code and VASP agreed within 0.05 eV on a centre and 1 point on a share nine times in ten, but another choice of orbitals often changes a share by 10 to 60% of itself, and typically moves a centre by 0.1 eV, or by 0.3 for an early metal's d and 0.7 for a metal's p."}, "notes": ["Our DFT code projects the states on free atoms' orbitals, made orthogonal by Löwdin's method, and our own script averages over energy, so counts and shares are approximate.", "A shell's centre is the mean energy of the middle 80% of its filled states, over all its element's atoms, and its marks are the means around their 10% and 90% points. Its count includes its share of the bonds, so a formally empty shell has one too.", "Energies are from the Fermi level, and states are counted down to −12 eV, or −17 for In 5s, In 5p, Ga 4s and Ga 4p. A shell may have gaps between its marks, so its centre is a mean and needn't be a level. Weight in a distant band can pull a mark far out, and the centre too.", "Densities of states are of both spins, and are converged to about 5%, except beside narrow peaks and in dips. Those at the Fermi level are averaged over about 0.1 eV, so beside a steep edge they take in its tail.", "The rest of the states lies in shells that aren't named, such as most elements' outer s, or in no orbital, as between the atoms. Most metals' empty p shells aren't projected on, so their neighbours' counts and shares take in part of that weight.", "These states are calculated without spin–orbit coupling, which would split In 5p."], "values": {"filled_shells": {"Ag 4d": {"electrons_per_atom": 9.7, "centre_eV": -5.51, "lower_mark_eV": -6.4, "upper_mark_eV": -4.2}, "In 5s": {"electrons_per_atom": 1.2, "centre_eV": -4.83, "lower_mark_eV": -8.8, "upper_mark_eV": -1.2}, "In 5p": {"electrons_per_atom": 1.7, "centre_eV": -3.78, "lower_mark_eV": -8.6, "upper_mark_eV": -0.6}, "Ga 4s": {"electrons_per_atom": 1.2, "centre_eV": -5.88, "lower_mark_eV": -9.7, "upper_mark_eV": -1.6}, "Ga 4p": {"electrons_per_atom": 2.0, "centre_eV": -3.62, "lower_mark_eV": -8.2, "upper_mark_eV": -0.6}}, "states_at_the_fermi_level_per_eV_per_atom": 0.38, "mean_states_per_eV_per_atom_in_ranges_from_the_fermi_level": {"−1.5 to 0 eV": 0.39, "−0.3 to 0 eV": 0.37, "0 to 0.3 eV": 0.41, "0 to 1.5 eV": 0.39}, "shares_at_the_fermi_level_percent": {"Ga 4p": 44, "In 5p": 30, "In 5s": 11, "Ga 4s": 10, "Ag 4d": 2, "the rest": 4}, "states_at_the_fermi_level_per_eV_per_atom_of_its_element": {"Ag 4d": 0.064, "In 5s": 0.1, "In 5p": 0.29, "Ga 4s": 0.072, "Ga 4p": 0.33}}, "structure": {"cell": {"a": 11.72, "b": 5.809, "c": 8.361, "beta": 130.9}, "sites": [["Ag", "2a", 0, 0, 0], ["In", "4c", 0.0581, 0.2285, 0.3571], ["In", "4c", 0.1961, 0.7195, 0.7781], ["Ga", "2a", 0, 0.4763, 0], ["Ga", "4c", 0.1049, 0.7289, 0.3533], ["Ga", "4c", 0.2489, 0.2206, 0.8125]], "relaxed_in": "r²SCAN", "starting_structure": "a calculated one from the Alexandria database"}, "ground_state": {"method": "r²SCAN", "program": "our DFT code", "energy_above_hull_meV_per_atom": 73, "magnetic_order": "none"}, "notes_on_the_results": {"notes": ["Within 1.5 eV of the Fermi level the density of states, per eV and atom and averaged over about 0.1 eV, is highest (0.43) at +0.15 eV. Within 1.5 eV of the Fermi level it is lowest (0.36) at −0.10 eV.", "The remaining notes are on the crystal's structure and ground state.", "The crystal's relaxation began in space group P1 with 10 atoms in the primitive cell, and ended within 0.03 Å of the higher symmetry of space group C2."]}, "run_times": {"this_property": ["Our DFT code, r²SCAN single point with density of states (10 atoms, 252 k-points, 1,694-point k-mesh for the density of states): 2.6 min on 16 vCPUs (AMD EPYC)."]}}